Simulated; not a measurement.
{"formula": "BaF2", "space_group": "Pnma", "property": "pair of antisites", "of": {"defect": "Ba and F on each other's sites", "charge": 0}, "method": {"name": "r²SCAN supercell, relaxed in a fixed cell", "program": "dft", "known_error": "It wasn't checked against measurement; in our tests larger cells changed it by up to 0.52 eV, and may change it by more where the two atoms aren't neighbours or leave their sites."}, "notes": ["DFT relaxed at least one pair, and any others may have been relaxed only by a learned potential (PET-OMat).", "Only the neutral defect was calculated, though in a crystal with a gap a charged one may cost less.", "The remaining notes are on the crystal's structure and ground state.", "A real form can lie above another if it is made at high pressure or temperature. DFT can also misrank two forms, as r²SCAN puts rutile above anatase, and hcp Co above bcc.", "The gap of a halide in r²SCAN is typically 25 to 35% too narrow, by our tests."], "structure": {"cell": {"a": 6.692, "b": 4.042, "c": 7.929}, "sites": [["Ba", "4c", 0.2492, 0.25, 0.1161], ["F", "4c", 0.3578, 0.25, 0.4308], ["F", "4c", 0.4699, 0.25, 0.8305]], "relaxed_in": "r²SCAN", "starting_structure": "a calculated one from the Materials Project"}, "values": {"energy_to_exchange_two_nearby_atoms_eV": null}, "ground_state": {"method": "r²SCAN", "program": "dft", "energy_above_hull_meV_per_atom": 20, "magnetic_order": "none"}, "notes_on_the_results": {"notes": ["Its energy isn't settled. No pair that was calculated stays exchanged: on relaxing, an atom goes back to its own site, or to another site of its element, or a like atom takes the site that it left.", "The remaining notes are on the crystal's structure and ground state.", "The crystal lies 20 meV per atom above another structure of this formula, a measured one (COD 9009004) in space group Fm-3m."]}, "run_times": {"this_property": ["The learned potential PET-OMat, relaxations of a supercell with an antisite pair, 2 runs (72 atoms): 52 s (5 defect positions) and 79 s (2 defect positions) on 16 vCPUs (AMD EPYC).", "r²SCAN relaxation in a fixed cell, 7 runs (72 atoms, 4 k-points): from 38 s (19 steps) to 3.5 min (34 steps) on 16 vCPUs, summing to 14 min.", "r²SCAN single point, 14 runs (72 atoms, 4 k-points, spin-polarised): 14 to 42 s each on 16 vCPUs, summing to 7.4 min.", "r²SCAN single point, 2 runs (12 atoms): 9 s (24 k-points) and 16 s (96 k-points) on 4 vCPUs (Intel Xeon).", "Together these used 6.3 vCPU-hours.", "Its runs, timed or not, include those on the perfect crystal."]}}